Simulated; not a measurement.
{"formula": "V4C2As", "space_group": "Pnma", "property": "electric field gradients and quadrupole couplings", "method": {"name": "r²SCAN", "program": "dft", "known_error": "In our tests on 74 crystals, none a known magnet or with a U, 83 quadrupole couplings lay typically 10% from the measured ones, but small ones can be far off, and in four salts with nearly degenerate d orbitals Fe's Mössbauer splittings were mostly 1.6 to 3 times too large."}, "notes": ["The gradients are for atoms at rest. Vzz is the tensor's principal value of largest size. A coupling is the size of eQVzz/h, for the isotope's tabulated quadrupole moment Q (Stone, IAEA, INDC(NDS)-0833, 2021). A site's number counts its element's sites in the structure's order."], "caution": "Some of these results are doubtful; see the notes after them.", "structure": {"cell": {"a": 9.362, "b": 3.008, "c": 11.095}, "sites": [["V", "4c", 0.0327, 0.25, 0.2156], ["V", "4c", 0.1157, 0.25, 0.9765], ["V", "4c", 0.1972, 0.25, 0.6354], ["V", "4c", 0.4135, 0.25, 0.93], ["C", "4c", 0.4149, 0.25, 0.5971], ["C", "4c", 0.4494, 0.25, 0.1081], ["As", "4c", 0.2655, 0.25, 0.3258]], "relaxed_in": "r²SCAN", "starting_structure": "a calculated one from the Alexandria database"}, "values": {"sites": {"V1": {"Vzz_1e21_V_per_m2": 6.8, "asymmetry": 0.61, "isotope": "51V", "quadrupole_coupling_size_MHz": 8.55, "highest_NQR_line_MHz": 1.76}, "V2": {"Vzz_1e21_V_per_m2": -3.46, "asymmetry": 0.02, "isotope": "51V", "quadrupole_coupling_size_MHz": 4.35, "highest_NQR_line_MHz": 0.932}, "V3": {"Vzz_1e21_V_per_m2": -4.4, "asymmetry": 0.94, "isotope": "51V", "quadrupole_coupling_size_MHz": 5.53, "highest_NQR_line_MHz": 1.07}, "V4": {"Vzz_1e21_V_per_m2": -2.06, "asymmetry": 0.96, "isotope": "51V", "quadrupole_coupling_size_MHz": 2.59, "highest_NQR_line_MHz": 0.5}, "C1": {"Vzz_1e21_V_per_m2": -0.34, "asymmetry": 0.61}, "C2": {"Vzz_1e21_V_per_m2": -0.52, "asymmetry": 0.71}, "As": {"Vzz_1e21_V_per_m2": -4.73, "asymmetry": 0.74, "Vzz_axis": "towards a neighbouring V", "isotope": "75As", "quadrupole_coupling_size_MHz": 35.6, "highest_NQR_line_MHz": 19.3}}}, "ground_state": {"method": "r²SCAN", "program": "dft", "energy_above_hull_meV_per_atom": 42, "magnetic_order": "antiferromagnetic", "kind_of_order_is_decided_in_this_method": false}, "notes_on_the_results": {"notes": ["By Löwdin's projections, As's p orbital along the axis of Vzz holds 1.31 electrons, and the two across it 1.24 each on average. These counts move charge from anions to cations, so they compare only between sites with like neighbours, and to about 0.03 electron. In our tests an imbalance of under 0.2 electron followed the gradient poorly.", "At V1, V2, V3, V4, C1 and C2, a coarser mesh of k-points may change the gradient by up to a quarter, or by 0.04 × 10²¹ V/m² where it is small.", "The gradients are those of the magnetic state, whose order, uneven filling of the orbitals or slight distortion can give a site a gradient or an asymmetry that the structure's symmetry forbids. Where it makes a site's atoms differ, the largest is given. Vzz runs from −2.06 to +2.03 at V4. An NQR line leaves out the hyperfine field of that order, which would split it.", "Where the asymmetry is near 1, Vzz's sign and axis say little.", "The remaining notes are on the crystal's structure and ground state.", "The magnetic order is undecided, since the lowest states are too close to rank with confidence. Only some starts reach its moments, and DFT often gives such a metal moments that the real one lacks, so this one's may not be real."]}, "run_times": {"this_property": ["r²SCAN single point with electric field gradients, 2 runs (56 atoms, spin-polarised): 21 min (96 k-points) and 35 min (162 k-points) on 16 vCPUs (Intel Xeon).", "r²SCAN single point (56 atoms, 144 k-points, spin-polarised): 36 min on 16 vCPUs (Intel Xeon).", "Together these used 24 vCPU-hours."]}}